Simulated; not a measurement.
{"formula": "Ca2YAg", "space_group": "P4mm", "property": "magnetic moments under pressure", "method": {"name": "r²SCAN, from cells of slightly less and more volume with the shape and atoms relaxed, at 0 K", "program": "dft", "known_error": "In our tests of r²SCAN on three strongly magnetic metals, the net moment's fall with pressure was within 12% of the measured one in two of them, but three times too small in YFe₂, and in 29 crystals whose d ln m/d ln V was 1 or more, another meta-GGA found no magnetic order in half, and typically differed by a factor of two in the rest."}, "notes": ["The remaining notes are on the crystal's structure and ground state.", "r²SCAN can give a metal moments that are too large, or that the real one lacks, and can choose the wrong order."], "caution": "Some of these results are doubtful; see the notes after them.", "values": {"log_moment_slope_with_log_volume": null, "hydrostatic_bulk_modulus_GPa": 30.2}, "structure": {"cell": {"a": 3.698, "c": 9.501}, "sites": [["Ca", "1a", 0, 0, 0], ["Ca", "1b", 0.5, 0.5, 0.3304], ["Y", "1a", 0, 0, 0.6286], ["Ag", "1b", 0.5, 0.5, 0.796]], "relaxed_in": "r²SCAN", "starting_structure": "a calculated one from the Alexandria database"}, "ground_state": {"method": "r²SCAN", "program": "dft", "energy_above_hull_meV_per_atom": 56, "magnetic_order": "ferromagnetic", "kind_of_order_is_decided_in_this_method": false}, "notes_on_the_results": {"notes": ["With 2% less and more volume (steps of 0.02 in ln V), and the shape and atoms relaxed, in the same magnetic order, the pressure changes by +0.63 and −0.58 GPa, which is a bulk modulus of 30.2 GPa. Each 1% of volume changes a by 0.30% and c by 0.41%.", "The integral of the spin density's size, which is 0.26 μB per atom, changes by +1.63% when squeezed and by −0.66% when stretched. Those make no single slope, as where the spin state changes. The squeezed side alone gives a d ln m/d ln V of −0.81 and the stretched side −0.33, and neither counts as a result.", "The remaining notes are on the crystal's structure and ground state.", "The magnetic order is undecided, since a rougher run with opposed spins, which are slight within the atomic spheres, ended near or below parallel spins and wasn't followed up."]}, "run_times": {"this_property": ["r²SCAN relaxation in a fixed cell, 7 runs (4 atoms, 1,620 k-points, spin-polarised): from 25 s (2 steps) to 1.8 min (4 steps) on 16 vCPUs, summing to 7.8 min."]}}